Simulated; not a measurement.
{"formula": "Ca3NpO6", "space_group": "R-3", "property": "refractive index and optical absorption", "method": {"name": "r²SCAN by independent particles, moved to HSE06's gap, without excitons, local fields, phonons or spin–orbit coupling", "program": "dft", "known_error": "We have no test on magnets, and in our tests on 54 other crystals with direct gaps over 1.2 eV, it missed the refractive index measured below the gap by 3% on average."}, "notes": ["In a magnet one shift for all transitions is crude, and those within an ion's own shell, which colour many such crystals, are missing. With Np, spin–orbit coupling could lower the edge by anything from almost nothing to about 1.2 eV, and no value from this spectrum is corrected for that. If p, d or f levels of Np form a band edge, spin–orbit coupling mixes them, which can brighten a weak or forbidden transition, though not one that parity forbids. r²SCAN misplaces the f levels of Np, so the transitions from or to them are unreliable.", "Spin–orbit coupling, which is left out, splits a partly filled f shell, and may change the gap and this spectrum markedly.", "The onsets share the error of HSE06's gap. We have no test on such magnets, and in our tests on four magnetic dioxides of actinides HSE06 missed the measured gap by 0.3 eV on average.", "Coordinates of k are in the reciprocal axes of the conventional cell.", "The remaining notes are on the crystal's structure and ground state.", "A partly filled 5f shell has several states in r²SCAN, and a calculation can end in one that is up to 0.1 eV per atom above the lowest, with another gap and another ranking of the magnetic orders.", "The ground state's moments on neptunium are the spins alone, without the orbital moments that spin–orbit coupling brings. The real moments on neptunium, and their order, may be quite different, or they may vanish.", "r²SCAN puts the filled 5f levels of neptunium too high and the empty ones too low, so the real gap may be much wider than r²SCAN's, as it was by 1.5 to 2 eV in our tests of three dioxides.", "With spin–orbit coupling a gap in r²SCAN is usually too narrow, so it needn't be nearer the real one than the gap without.", "r²SCAN can choose the wrong magnetic order, or give one to a crystal that really has none."], "caution": "The crystal's structure or ground state is in some doubt; see the notes after the results.", "structure": {"cell": {"a": 9.593, "c": 11.336}, "sites": [["Ca", "18f", 0.0391, 0.2676, 0.2099], ["Np", "3a", 0, 0, 0], ["Np", "3b", 0, 0, 0.5], ["O", "18f", 0.0263, 0.1809, 0.8876], ["O", "18f", 0.0294, 0.1978, 0.4052]], "relaxed_in": "r²SCAN", "starting_structure": "a calculated one from the Alexandria database"}, "values": {"refractive_index_at_long_wavelengths": 1.87, "electronic_permittivity": 3.51, "refractive_index_at_589_nm": 1.91, "refractive_index_at_589_nm_by_polarisation": {"across c": 1.91, "along c": 1.89}, "birefringence_at_long_wavelengths": 0.019, "birefringence_at_589_nm": 0.02, "abbe_number": 37, "onset_of_direct_absorption_at_1_per_μm_eV": 5.3, "onset_above_band_gap_eV": 0.95, "onset_of_direct_absorption_at_10_per_μm_eV": 5.49, "direct_absorption_at_589_nm_per_μm": 0, "efficiency_of_an_ideal_solar_cell_0.5_μm_thick_by_direct_absorption_percent": 0.0}, "ground_state": {"method": "r²SCAN", "program": "dft", "energy_above_hull_meV_per_atom": 0, "magnetic_order": "ferrimagnetic", "kind_of_order_is_decided_in_this_method": false}, "notes_on_the_results": {"notes": ["Every transition is moved up by 2.12 eV, which makes the least direct gap 4.40 eV, as in HSE06. The band gap in HSE06 is 4.35 eV, and without a phonon or the flip of a spin nothing is absorbed between the two.", "The transition across r²SCAN's least direct gap, at the zone-boundary point k = (0.5, 0.5, 0), is forbidden or nearly so: its Kane energy 2|p|²/m is under 0.01 eV. The first transition at that point whose mean Kane energy is 1 eV or more lies 2.95 eV higher.", "Direct absorption that is under 1 per μm, but can still matter in a thick piece, begins at the least direct gap of 4.40 eV.", "The polarisations' onsets lie close together: their spread, from where one reaches 1 per μm to where all do, is 0.07 eV.", "Up to 11 eV, the mean ε₂, smoothed by 0.1 eV, has peaks of 3.6 at 6.0 eV and 4.3 at 8.4 eV.", "The remaining notes are on the crystal's structure and ground state.", "The magnetic order is undecided, since the lowest states are too close to rank with confidence. Its opposed Np moments are equal, as in an antiferromagnet, and it counts as ferrimagnetic only because no symmetry relates their sites."]}, "run_times": {"this_property": ["HSE06 single point with band energies, 2 runs (20 atoms, 3×3×3 k-mesh, bands at 5 k-points, spin-polarised): 2.4 to 2.5 min each on 16 vCPUs (Intel Xeon).", "PBEsol+U single point, 2 runs (20 atoms, 3×3×3 k-mesh, spin-polarised): 10 to 12 s each on 4 vCPUs (Intel Xeon).", "PBEsol+U search for the lowest filling of the orbitals (20 atoms, 3×3×3 k-mesh, spin-polarised, light settings): 8 s on 4 vCPUs (Intel Xeon).", "r²SCAN single point with independent-particle optics, 2 runs (20 atoms, 128 k-points, spin-polarised): 40 s (1 k-point for the optics, 84 empty bands) and 14 min (118 empty bands, k·p interpolation between the k-points) on 16 vCPUs.", "Together these used 5.3 vCPU-hours."]}}